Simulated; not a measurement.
{"formula": "La3Au2Sb3", "space_group": "P6_3/mmc", "property": "relaxed structure and formation energy", "method": {"name": "r²SCAN+rVV10", "program": "dft"}, "notes": ["A learned potential took the relaxation's first steps, and DFT finished it. No distortion of lower symmetry was looked for, except any that an order of spins or orbitals brings, so the crystal may be unstable against one.", "The values with spin–orbit coupling rest on a further run, with no atom moved. All the others leave it out.", "The hull is built from a list of measured and predicted phases of these elements, in the same method. Most of those were relaxed by a learned potential and then loosely by DFT, which in a few left the potential's cell as it was.", "In our tests the cohesive energies of 22 transition metals missed by 0.4 eV per atom on average, and a compound carries its elements' errors in proportion.", "A label such as La1 counts that element's sites, in the structure's order.", "The formation energy is relative to double hcp La, fcc Au and rhombohedral Sb.", "Our list of phases has no other structure of this formula, so none was compared."], "caution": "Some of these results are doubtful; see the notes after them.", "structure": {"cell": {"a": 4.648, "c": 24.488}, "sites": [["La", "2c", "1/3", "2/3", 0.25], ["La", "4f", "1/3", "2/3", 0.076], ["Au", "4e", 0, 0, 0.1875], ["Sb", "2a", 0, 0, 0], ["Sb", "4f", "1/3", "2/3", 0.6537]], "relaxed_in": "r²SCAN+rVV10", "before_relaxation": {"source": "a calculated one, made by putting other elements into a structure from the Materials Project or the Crystallography Open Database and relaxing it with the learned potential PET-OMat", "space_group": "P6_3/mmc", "cell": {"a": 4.687, "c": 24.498}, "sites": [["La", "2c", "1/3", "2/3", 0.25], ["La", "4f", "1/3", "2/3", 0.0751], ["Au", "4e", 0, 0, 0.1862], ["Sb", "2a", 0, 0, 0], ["Sb", "4f", "1/3", "2/3", 0.6536]]}}, "values": {"formation_energy_eV_per_atom": -1.217, "energy_above_hull_meV_per_atom": 0, "cohesive_energy_eV_per_atom": 4.8, "band_gap_eV": 0.0, "states_at_fermi_level_per_eV_per_atom": 0.07, "unenhanced_sommerfeld_coefficient_mJ_per_K2_per_mol_of_atoms": 0.17, "density_g_per_cm3": 8.52, "volume_Å3_per_atom": 28.64, "magnetic_order": "none", "formation_energy_with_spin_orbit_eV_per_atom": -1.226, "band_gap_with_spin_orbit_eV": 0.0, "states_at_fermi_level_with_spin_orbit_per_eV_per_atom": 0.07, "dimensions_of_bonding": 3, "is_polar": false, "nearest_neighbours_Å": {"Au–Sb": 2.81, "La–Au": 3.09, "La–Sb": 3.27}, "neighbours": {"La1": "6 Au at 3.09 Å and 6 Sb at 3.57 Å", "La2": "6 Sb (3 at 3.27 and 3 at 3.29 Å) [octahedron]", "Au": "3 Sb at 2.81 Å, 1 Au at 3.06 Å and 3 La at 3.09 Å", "Sb1": "6 La at 3.27 Å [octahedron]", "Sb2": "3 Au at 2.81 Å and 6 La (3 at 3.29 and 3 at 3.57 Å)"}, "lowest_mixture_of_other_formulas": [{"formula": "LaAuSb", "space_group": "P6_3/mmc", "share_of_atoms": 0.75, "formation_energy_eV_per_atom": -1.109}, {"formula": "LaSb", "space_group": "Fm-3m", "share_of_atoms": 0.25, "formation_energy_eV_per_atom": -1.52, "structure_is_from": "the Materials Project"}], "energy_above_that_mixture_meV_per_atom": -5}, "notes_on_the_results": {"notes": ["The states at the Fermi level are averaged over about 0.1 eV. Its bands overlap so little that this average may be what gives it most of them, so they and the Sommerfeld coefficient are only rough.", "The relaxed crystal is itself among the listed phases, one built by analogy.", "No moments survive from a start with parallel spins.", "Any gap is under 0.05 eV, as the valence and conduction bands touch or nearly do.", "With spin–orbit coupling it has no gap, as the valence and conduction bands touch. Without it there is none, as they touch.", "Its bands, in r²SCAN+rVV10, touch or overlap only slightly, and that functional can close a real gap."], "on_the_method": {"known_error": "On compounds with a large volume per atom in our tests, it missed measured formation enthalpies by 0.06 eV per atom and volumes by 1.7% on average. Its competing phases and elements may have used any of our builds. Put on one zero, their energies agreed within 0.13 meV per atom in nine of ten, but about one magnetic run in fifty ended in another state."}}, "run_times": {"relaxation_and_ground_state": ["The learned potential PET-MAD, first guess at the structure, which DFT may not use (16 atoms): 12 s on 4 vCPUs (AMD EPYC).", "r²SCAN+rVV10 single point, 4 runs (16 atoms): from 10 s (27 k-points, light settings) to 26 s (128 k-points) on 4 vCPUs (AMD EPYC), summing to 67 s.", "r²SCAN+rVV10 relaxation (16 atoms, 72 k-points, 5 steps): 15 s on 16 vCPUs (AMD EPYC).", "r²SCAN+rVV10 single point with band energies, 3 runs (16 atoms, 98 k-points): from 10 s (bands at 13 k-points) to 42 s (bands at 176 k-points) on 16 vCPUs (AMD EPYC), summing to 70 s.", "r²SCAN+rVV10 single point with density of states (16 atoms, 98 k-points, 784-point k-mesh for the density of states): 27 s on 16 vCPUs (AMD EPYC).", "r²SCAN+rVV10+SOC single point with density of states (16 atoms, 98 k-points, 784-point k-mesh for the density of states): 8.1 min on 16 vCPUs (AMD EPYC).", "r²SCAN+rVV10+SOC single point with band energies (16 atoms, 98 k-points, bands at 9 k-points): 33 s on 16 vCPUs (AMD EPYC).", "Together these used 2.9 vCPU-hours."]}}